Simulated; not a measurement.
{"material": "amorphous Ga₇₂In₁₅Sn₁₃ oxide", "family": "amorphous oxide semiconductors", "design": {"base": "Ga", "second": "In", "second_percent": 15, "third": "Sn", "third_percent": 13, "fourth": null, "fourth_percent": 0}, "nominal_atomic_percent": {"Ga": 28.07, "In": 5.85, "O": 61.01, "Sn": 5.07}, "method": "The learned potential PET-MAD-S 1.6 cooled 6 melts of about 100 atoms (starting temperature 2800 to 3300 K) at 63 to 73 K/ps, with its pressure corrected to DFT's, to 45% of their starting temperature, and then to 300 K in a few ps. r²SCAN+rVV10 then relaxed each glass's atoms and volume at 0 K. Springs kept the hot anions from pairing. So fast a quench leaves more disorder than a real glass has, and the composition may really crystallise or unmix. VASP then calculated the cells in r²SCAN+rVV10 at one k-point, without spin. A cell counts as relaxed if no force is over 0.15 eV/Å. A learned potential proposes how the ions follow a strain or a field, and directions in which it slides are pinned. That can leave one cell's modulus a fifth too high. The moduli are Voigt's averages, an upper bound. Neighbours are counted within 1.32 times the cation's usual distance to its three nearest anions, and their means are over the cations. The mean bond length averages each kind of bond's median. The formation energy is from the elements' crystals and molecules, whose runs had their own cutoff and k-meshes, with no correction. The electrons' responses are plain r²SCAN's. The spectrum is of independent electrons on a finer mesh, with the empty bands raised by HSE06's shift. Tauc's line is fitted where α is 30,000 to 200,000 per cm, and no gap is given where it ends well below the cells' lowest transitions. The index is at 633 nm, from ε∞ in a finite field, with that spectrum's dispersion.", "check_against_measurements": {"summary": "Against measurements on dense films and bulk glasses of oxides and oxynitrides, this method's mean error, and its root-mean-square error in a change, were: density 1% low and 5% (45 cases); Young's modulus 18% low and 21% (29 cases); index 1% high and 3% (34 cases); dielectric constant κ 3% low and 37% (76 cases); Tauc gap 13% low and 23% (31 cases, and 1 with no value). Over amorphous materials of all sorts, they were 1% high and 2% for 50 bond lengths, and 1% high and 13% for 53 coordination numbers. No formation energy or thermal conductivity was compared.", "properties": {"density": {"bar": "met", "least_change_taken_as_resolved": "12%"}, "Young's modulus": {"bar": "missed, with an error in a change of 21% (23% among films), against a bar of 11% and 64% for predicting no change", "least_change_taken_as_resolved": "26%"}, "refractive index": {"bar": "missed, with an error in a change of 4.1% among films, against a bar of 3.5% and 19% for predicting no change", "least_change_taken_as_resolved": "7%"}, "dielectric constant κ": {"bar": "missed, with an error in a change of 37% (45% among films), against a bar of 15% and 90% for predicting no change", "least_change_taken_as_resolved": "57%"}, "mean bond length": {"bar": "missed, with an error in a change of 2.7% among films, against a bar of 2% and 22% for predicting no change", "least_change_taken_as_resolved": "4%"}, "mean coordination number": {"bar": "missed, with an error in a change of 13% (15% among films), against a bar of 10% and 69% for predicting no change", "least_change_taken_as_resolved": "17%"}}}, "density_g_per_cm3": {"mean": 5.779, "standard_error": 0.079, "cells": 6}, "youngs_modulus_gpa": {"mean": 121.777, "standard_error": 7.59, "cells": 5}, "refractive_index": {"mean": 1.967, "standard_error": 0.011, "cells": 4}, "static_dielectric_constant": {"mean": 12.744, "standard_error": 0.498, "cells": 4}, "mean_coordination": {"mean": 5.004, "standard_error": 0.042, "cells": 6}, "mean_bond_length_angstrom": {"mean": 1.971, "standard_error": 0.004, "cells": 6}, "formation_energy_ev_per_atom": {"mean": -1.938, "standard_error": 0.007, "cells": 6}, "reuss_lower_bound_on_youngs_modulus_gpa": 108.078, "neighbours": {"Ga": {"O": {"number": 4.702, "median_distance_angstrom": 1.901}}, "In": {"O": {"number": 5.75, "median_distance_angstrom": 2.164}}, "O": {"Ga": {"number": 2.158, "median_distance_angstrom": 1.901}, "In": {"number": 0.566, "median_distance_angstrom": 2.164}, "Sn": {"number": 0.475, "median_distance_angstrom": 2.059}}, "Sn": {"O": {"number": 5.8, "median_distance_angstrom": 2.059}}}, "notes_on_the_results": {"remarks": ["Cell 1 gave no elastic constants. They came out unstable, which this method's noise can cause.", "HSE06's highest filled and lowest empty levels at Γ, which may be a defect's, lie 2.87, 2.93, 3.08, 2.93 eV apart in the cells. It puts the six levels on each side of the gap 1.18 eV further apart, on average, than r²SCAN does.", "No Tauc gap is given, since the fitted line ends below the cells' lowest transitions.", "The cells' own indices are 1.967, 1.968, 1.939, 1.993, and those cells' mean density is 5.820 g/cm³."]}, "run_times": ["melt and quench on the learned potential PET-MAD-S 1.6 (with VASP's single points, to correct its pressure), 6 runs (100 atoms): 3,820 to 6,636 s each on 16 vCPUs (AMD EPYC).", "r²SCAN+rVV10 relaxation in VASP, 6 runs (100 atoms): 1,534 to 4,257 s each on 16 vCPUs (AMD EPYC, Intel Xeon).", "r²SCAN response to a field in VASP, 4 runs (100 atoms): 2,591 to 5,841 s each on 16 vCPUs (AMD EPYC).", "r²SCAN+rVV10 force constants in VASP, 4 runs (100 atoms): 1,439 to 6,434 s each on 16 vCPUs (AMD EPYC, Intel Xeon).", "r²SCAN+rVV10 elastic constants in VASP, with no result: 3,474 s on 16 vCPUs (Intel Xeon).", "HSE06 levels in VASP, 4 runs (100 atoms): 283 to 532 s each on 16 vCPUs (AMD EPYC).", "r²SCAN optical spectrum in VASP, 4 runs (100 atoms): 1,200 to 2,539 s each on 16 vCPUs (AMD EPYC, Intel Xeon).", "r²SCAN+rVV10 elastic constants in VASP, 5 runs (100 atoms): 2,093 to 3,984 s each on 16 vCPUs (AMD EPYC, Intel Xeon)."]}